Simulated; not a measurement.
{"formula": "Sc2TiVO6", "space_group": "R3", "property": "effective masses", "method": {"name": "r²SCAN+U without spin–orbit coupling or phonons, as the bare bands' conductivity masses, averaged over each edge's carriers at 300 K", "program": "The DFT code and BoltzTraP2 26.3.1"}, "notes": ["A carrier's mass is the harmonic mean over directions.", "The distance to the next band is the least at one k-point, among the states within 0.1 eV of the edge.", "The masses are averaged over magnetic domains.", "The moments are held in their order, which a real crystal may have lost at 300 K. Another order, even of nearly the same energy, can halve or double a heavy mass.", "These masses can depend strongly on the U, and with the same U two codes differed by a quarter in one of our tests. Real carriers in such a crystal may hop as small polarons, which are left out.", "The remaining notes are on the crystal's structure and ground state.", "In our tests on oxides, the gap in r²SCAN with a U missed measured ones by 0.5 eV on average, and was about as often too wide as too narrow.", "r²SCAN+U can choose the wrong magnetic order, or give one to a crystal that really has none."], "caution": "Some of these results are doubtful; see the notes after them.", "structure": {"cell": {"a": 5.223, "c": 14.041}, "sites": [["Sc", "3a", 0, 0, 0], ["Sc", "3a", 0, 0, 0.4963], ["Ti", "3a", 0, 0, 0.2061], ["V", "3a", 0, 0, 0.7032], ["O", "9b", 0.0361, 0.3413, 0.2702], ["O", "9b", 0.0448, 0.6725, 0.7746]], "relaxed_in": "r²SCAN+U (U = 1.4 eV on Ti and 1 eV on V)", "starting_structure": "a calculated one from the Alexandria database"}, "values": {"electron_mass_mₑ": 18, "electron_masses_by_direction_mₑ": {"in the ab plane": 15, "along c": 28}, "electron_density_of_states_mass_mₑ": 23, "effective_density_of_conduction_states_at_300_K_per_cm3": 2.8e+21, "distance_to_the_next_conduction_band_of_its_spin_eV": 0.01, "hole_mass_mₑ": 6.0, "hole_masses_by_direction_mₑ": {"in the ab plane": 7.6, "along c": 4.2}, "hole_density_of_states_mass_mₑ": 8.2, "effective_density_of_valence_states_at_300_K_per_cm3": 5.9e+20, "distance_to_the_next_valence_band_of_its_spin_eV": 0.02}, "ground_state": {"method": "r²SCAN+U", "program": "dft", "energy_above_hull_meV_per_atom": 31, "magnetic_order": "antiferromagnetic"}, "notes_on_the_results": {"notes": ["The magnetic cell is twice as large as the crystal's primitive cell. That folds the bands, so the next band can be the same one, brought from another wavevector."], "on_the_method": {"known_error": "We have no test on magnets or on bands as narrow as its electrons' and holes', whose masses depend strongly on the functional and the U, and whose real carriers often hop as small polarons."}}, "run_times": {"this_property": ["r²SCAN+U single point with band energies, 6 runs (20 atoms, 216 k-points, spin-polarised): from 49 s (bands at 14 k-points) to 2.1 min (bands at 320 k-points) on 16 vCPUs (AMD EPYC), summing to 8.6 min.", "BoltzTraP2, band interpolation and Boltzmann transport (20 atoms, 18 bands, 406 irreducible k-points): 21 s on 4 vCPUs (Intel Xeon).", "Together these used 2.3 vCPU-hours."]}}